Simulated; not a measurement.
{"formula": "K2NaBAs2", "space_group": "C2/m", "property": "band gap", "method": {"name": "HSE06, without phonons or spin–orbit coupling, but for the values that name the coupling", "program": "dft", "known_error": "In our tests on 150 semiconductors to which it gave 1 to 4 eV, HSE06 missed the measured gap by 0.3 eV on average, and was up to about 1 eV too narrow in ionic ones."}, "notes": ["Coordinates of k are in the reciprocal axes of the conventional cell."], "values": {"band_gap_eV": 2.13, "gap_type": "indirect", "valence_top_at": "zone-boundary point k = (1, 0, 0)", "conduction_bottom_at": "Γ", "least_direct_gap_eV": 2.24, "least_direct_gap_at": "Γ", "band_gap_with_spin_orbit_eV": 2.12}, "structure": {"cell": {"a": 12.742, "b": 5.062, "c": 12.293, "beta": 120.3}, "sites": [["K", "4i", 0.3263, 0, 0.4107], ["K", "4i", 0.4831, 0, 0.8248], ["Na", "4i", 0.2004, 0, 0.8669], ["B", "2a", 0, 0, 0], ["B", "2c", 0, 0, 0.5], ["As", "4i", 0.035, 0, 0.3694], ["As", "4i", 0.1695, 0, 0.0938]], "relaxed_in": "r²SCAN+rVV10", "starting_structure": "a calculated one from the Open Quantum Materials Database"}, "ground_state": {"method": "r²SCAN+rVV10", "program": "dft", "energy_above_hull_meV_per_atom": 29, "band_gap_eV": 1.87, "magnetic_order": "none"}, "notes_on_the_results": {"notes": ["The gap with spin–orbit coupling is HSE06's, less the 0.01 eV that the coupling takes from the gap in r²SCAN on this structure."]}, "run_times": {"this_property": ["HSE06 single point with band energies (12 atoms, 30 k-points, bands at 5 k-points): 12 s on 16 vCPUs (AMD EPYC).", "r²SCAN single point (12 atoms, 30 k-points): 13 s on 4 vCPUs (Intel Xeon).", "r²SCAN single point (12 atoms, 144 k-points): 6 s on 16 vCPUs (AMD EPYC).", "r²SCAN single point with band energies (12 atoms, 30 k-points, bands at 51 k-points): 11 s on 16 vCPUs (Intel Xeon).", "r²SCAN single point with band energies (12 atoms, 30 k-points, bands at 44 k-points): 41 s on 4 vCPUs (Intel Xeon).", "r²SCAN+SOC single point with band energies (12 atoms, 30 k-points, with a search for the band edges over many further k-points): 21 s on 16 vCPUs (Intel Xeon).", "Together these used 17 vCPU-minutes.", "Of these, the runs added for a study of the band edges with spin–orbit coupling (methods run: r²SCAN, r²SCAN+SOC) used 14 vCPU-minutes.", "A calculation may also rest on runs that weren't added for it."]}}